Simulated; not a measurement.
{"material": "amorphous Ca₀.₉Hf₀.₁O₁.₁ on monolayer WS₂", "family": "amorphous insulators on monolayer channels", "design": {"channel": "WS2", "host": "Ca", "guest": "Hf", "share": 0.1, "nitrogen": 0}, "what": "one cell of amorphous Ca₀.₉Hf₀.₁O₁.₁", "formula": "Ca47Hf5O57", "method": "Quenched from the melt with the learned potential PET-MAD, which also gave the vibrations, and relaxed with its cell in r²SCAN (our DFT code). The gap with vibrations is from one snapshot, so its difference from the gap at rest is noisy. A gap is at Γ. It passes over one filled level for every 20 anions, and up to as many empty ones that are spread over fewer than ten atoms. Our DFT code is version 0.2.0, and VASP is version 6.6.1, in our patched build r10. PET-MAD gives forces in two ways, as the gradient of its energy and by a quicker direct prediction, which needn't agree with it. This cell was quenched with the gradient, and the glasses in the method's own check against measurements with the direct forces. The optical permittivity is from r²SCAN in VASP.", "check_against_measurements": {"summary": "This method failed its check, against 20 barriers for holes by photoemission on MoS₂ and WS₂ of one or more layers. A change of insulator was 1.31 eV off (root mean square), where 0.5 was allowed and predicting no change gives 1.28. The values were 1.0 eV off, and the worst, one each of TiO₂ and ZnO, 2.5 eV. Three changes of channel on silica were 0.95 eV off, against 0.57. Six conduction edges by internal photoemission were from 0.4 eV too low to 1.4 eV too high. These figures are from before hydrogen was tethered to the anions in the melt. The channel's gap, which the barrier for electrons subtracts, is unchecked, as are the density, the permittivity and the bonds.", "properties": {}}, "caveats": ["By our own rule, a cell is partly crystallised if its cations' strongest Bragg peak is over half a perfect crystal's. Glassy ones have 0.15 to 0.4 of it, and some lie between.", "The hybrid's gaps of these glasses can miss those of real films by about 2 eV either way. Silica's is 9.9 eV against a measured 8.9 (Afanas'ev and Stesmans, 2000)."], "quench_ps": 13.8, "partly_crystallised": false, "density_g_cm3": 3.613, "optical_permittivity_zz": 3.383, "gap_ev": {"r2scan": 3.544, "hse06": 4.49, "dielectric_dependent_pbe0": 5.616, "dielectric_dependent_pbe0_with_vibrations": 5.349}, "cations": {"Ca": {"anions_around": 5.255, "median_bond_angstrom": 2.335}, "Hf": {"anions_around": 5.4, "median_bond_angstrom": 2.066}}, "largest_force_left_ev_angstrom": 0.021, "structure_from_learned_potential": {"lattice_angstrom": [[12.034, 0.0, 0.0], [0.0, 12.034, 0.0], [0.0, 0.0, 12.034]], "sites_fractional": [["Ca", 0.5461, 0.3191, 0.754], ["O", 0.124, 0.2722, 0.5371], ["O", 0.8689, 0.2459, 0.0767], ["Ca", 0.6914, 0.8108, 0.9504], ["Ca", 0.9418, 0.6366, 0.973], ["O", 0.9104, 0.7692, 0.6284], ["O", 0.24, 0.5962, 0.5851], ["Ca", 0.2191, 0.4171, 0.9824], ["Ca", 0.643, 0.5467, 0.9589], ["O", 0.412, 0.9757, 0.9858], ["Hf", 0.0402, 0.2257, 0.0907], ["O", 0.0474, 0.3947, 0.0601], ["O", 0.6821, 0.3678, 0.897], ["Ca", 0.2963, 0.588, 0.3953], ["O", 0.7466, 0.6472, 0.3404], ["Ca", 0.0423, 0.0448, 0.2931], ["Ca", 0.303, 0.9268, 0.8423], ["Ca", 0.774, 0.0513, 0.4091], ["O", 0.9141, 0.2778, 0.7512], ["O", 0.124, 0.8439, 0.5872], ["O", 0.9981, 0.004, 0.696], ["O", 0.0296, 0.7272, 0.1108], ["O", 0.3979, 0.2713, 0.648], ["Ca", 0.272, 0.5927, 0.7828], ["Ca", 0.6299, 0.0033, 0.623], ["O", 0.6151, 0.7127, 0.5546], ["Ca", 0.5587, 0.0915, 0.2791], ["O", 0.2857, 0.4555, 0.1625], ["O", 0.4584, 0.5787, 0.2891], ["Hf", 0.3052, 0.9398, 0.3513], ["O", 0.3136, 0.7888, 0.4094], ["Ca", 0.8569, 0.4107, 0.0009], ["Ca", 0.7203, 0.8014, 0.22], ["Ca", 0.44, 0.8443, 0.1145], ["Ca", 0.4454, 0.3801, 0.2776], ["Ca", 0.3401, 0.1336, 0.0582], ["Ca", 0.4132, 0.1005, 0.5753], ["O", 0.1085, 0.2277, 0.2395], ["O", 0.1293, 0.8951, 0.913], ["Ca", 0.6264, 0.5446, 0.4726], ["Hf", 0.8037, 0.0795, 0.0858], ["Ca", 0.298, 0.7893, 0.5965], ["O", 0.3051, 0.3977, 0.4035], ["O", 0.6779, 0.8958, 0.3683], ["Ca", 0.1454, 0.0881, 0.5902], ["Ca", 0.5483, 0.0623, 0.8828], ["O", 0.4519, 0.2131, 0.1854], ["Hf", 0.387, 0.576, 0.1234], ["O", 0.2469, 0.0713, 0.7413], ["Ca", 0.1153, 0.4369, 0.2462], ["Ca", 0.2934, 0.2371, 0.8], ["O", 0.4378, 0.2259, 0.9156], ["Ca", 0.0553, 0.6434, 0.5305], ["O", 0.65, 0.6721, 0.8322], ["O", 0.9596, 0.8252, 0.3943], ["Ca", 0.7745, 0.7742, 0.4772], ["O", 0.9947, 0.0564, 0.4685], ["O", 0.9799, 0.0636, 0.1236], ["O", 0.807, 0.9685, 0.5766], ["O", 0.2153, 0.4074, 0.7893], ["Ca", 0.7934, 0.4137, 0.7137], ["Ca", 0.8323, 0.9383, 0.7736], ["O", 0.7475, 0.1216, 0.2393], ["Ca", 0.8969, 0.1506, 0.614], ["O", 0.6371, 0.4257, 0.6176], ["Ca", 0.6371, 0.2808, 0.5028], ["O", 0.587, 0.7286, 0.1006], ["Ca", 0.0533, 0.7972, 0.7695], ["Ca", 0.5614, 0.29, 0.038], ["O", 0.3196, 0.5773, 0.9688], ["Ca", 0.127, 0.7598, 0.2633], ["Ca", 0.0704, 0.0708, 0.8542], ["O", 0.5222, 0.4729, 0.0884], ["O", 0.6479, 0.1619, 0.7255], ["Ca", 0.9082, 0.5936, 0.2603], ["O", 0.6309, 0.3916, 0.3408], ["Ca", 0.2255, 0.2384, 0.3848], ["Ca", 0.5208, 0.8244, 0.4344], ["O", 0.4458, 0.9439, 0.2728], ["Ca", 0.5368, 0.7697, 0.7219], ["O", 0.2768, 0.0698, 0.4501], ["Ca", 0.7943, 0.3059, 0.2833], ["O", 0.9372, 0.4191, 0.3084], ["O", 0.8177, 0.2423, 0.4694], ["O", 0.1845, 0.9414, 0.2478], ["O", 0.8711, 0.5188, 0.8485], ["Ca", 0.7781, 0.2019, 0.8605], ["O", 0.1052, 0.5974, 0.3496], ["O", 0.8837, 0.0534, 0.919], ["Ca", 0.9658, 0.3674, 0.4845], ["O", 0.7881, 0.9122, 0.0906], ["O", 0.164, 0.1969, 0.9811], ["O", 0.6675, 0.1292, 0.0051], ["O", 0.3017, 0.722, 0.151], ["Ca", 0.6373, 0.5563, 0.2156], ["O", 0.7974, 0.5573, 0.0971], ["O", 0.8807, 0.788, 0.8777], ["Ca", 0.264, 0.3954, 0.5901], ["O", 0.4584, 0.9136, 0.5908], ["O", 0.9416, 0.5072, 0.6076], ["Ca", 0.0314, 0.4526, 0.7659], ["O", 0.5751, 0.1108, 0.4667], ["Hf", 0.9753, 0.9038, 0.5417], ["O", 0.0979, 0.6332, 0.8525], ["Ca", 0.8101, 0.6606, 0.7413], ["O", 0.641, 0.9176, 0.7986], ["Ca", 0.1912, 0.7236, 0.9971], ["Ca", 0.971, 0.8929, 0.0264], ["O", 0.3478, 0.7632, 0.7727]]}, "structure_after_r2scan": {"lattice_angstrom": [[11.713, 0.138, 0.256], [0.138, 12.312, -0.178], [0.256, -0.178, 11.762]], "sites_fractional": [["Ca", 0.5426, 0.2997, 0.7587], ["O", 0.1348, 0.2724, 0.5095], ["O", 0.8617, 0.2545, 0.0629], ["Ca", 0.7097, 0.7831, 0.9617], ["Ca", 0.9675, 0.6395, 0.9958], ["O", 0.9099, 0.7658, 0.6351], ["O", 0.2513, 0.5956, 0.5822], ["Ca", 0.2153, 0.4717, 0.9814], ["Ca", 0.5834, 0.5395, 0.925], ["O", 0.3957, 0.9884, 0.9766], ["Hf", 0.0394, 0.2392, 0.0812], ["O", 0.0493, 0.4036, 0.0668], ["O", 0.6698, 0.3673, 0.8916], ["Ca", 0.2945, 0.5915, 0.3869], ["O", 0.7297, 0.6332, 0.3769], ["Ca", 0.0627, 0.0727, 0.2882], ["Ca", 0.3065, 0.9508, 0.8133], ["Ca", 0.7694, 0.0337, 0.402], ["O", 0.9119, 0.2755, 0.7323], ["O", 0.1253, 0.8265, 0.5733], ["O", 0.9865, 0.999, 0.6803], ["O", 0.0438, 0.7613, 0.1056], ["O", 0.4049, 0.2694, 0.6342], ["Ca", 0.2894, 0.5883, 0.7737], ["Ca", 0.6108, 0.9974, 0.6212], ["O", 0.5518, 0.7243, 0.5513], ["Ca", 0.5484, 0.0935, 0.2765], ["O", 0.2856, 0.5024, 0.1619], ["O", 0.4707, 0.6009, 0.2936], ["Hf", 0.3051, 0.9313, 0.333], ["O", 0.3209, 0.7895, 0.3995], ["Ca", 0.8475, 0.4333, 0.0339], ["Ca", 0.8126, 0.7935, 0.2393], ["Ca", 0.4609, 0.8594, 0.0839], ["Ca", 0.4543, 0.3995, 0.2665], ["Ca", 0.3212, 0.1439, 0.0585], ["Ca", 0.3858, 0.097, 0.5788], ["O", 0.1437, 0.2285, 0.2122], ["O", 0.129, 0.9117, 0.8944], ["Ca", 0.6014, 0.5414, 0.4889], ["Hf", 0.8008, 0.079, 0.0873], ["Ca", 0.3188, 0.7841, 0.591], ["O", 0.3043, 0.4068, 0.3888], ["O", 0.6871, 0.8733, 0.3585], ["Ca", 0.12, 0.1026, 0.5676], ["Ca", 0.5522, 0.0571, 0.8842], ["O", 0.4264, 0.2196, 0.2047], ["Hf", 0.4121, 0.6029, 0.1187], ["O", 0.2273, 0.0933, 0.7174], ["Ca", 0.1295, 0.429, 0.2595], ["Ca", 0.2824, 0.2446, 0.8019], ["O", 0.4329, 0.2263, 0.9142], ["Ca", 0.0612, 0.6385, 0.5401], ["O", 0.6645, 0.6592, 0.8156], ["O", 0.9407, 0.7963, 0.3896], ["Ca", 0.7462, 0.771, 0.5032], ["O", 0.9757, 0.0354, 0.4504], ["O", 0.9766, 0.0824, 0.1284], ["O", 0.7904, 0.9478, 0.5756], ["O", 0.2199, 0.4134, 0.7847], ["Ca", 0.7794, 0.4193, 0.7294], ["Ca", 0.8282, 0.9235, 0.7781], ["O", 0.7376, 0.1249, 0.2443], ["Ca", 0.847, 0.1343, 0.6251], ["O", 0.6239, 0.42, 0.6304], ["Ca", 0.61, 0.2761, 0.5072], ["O", 0.569, 0.6974, 0.078], ["Ca", 0.0734, 0.7918, 0.7677], ["Ca", 0.5558, 0.2897, 0.0392], ["O", 0.3853, 0.5705, 0.9485], ["Ca", 0.1147, 0.7605, 0.2692], ["Ca", 0.0616, 0.0745, 0.8349], ["O", 0.5416, 0.4667, 0.1022], ["O", 0.6649, 0.1461, 0.7308], ["Ca", 0.9062, 0.5728, 0.3182], ["O", 0.6234, 0.3909, 0.3531], ["Ca", 0.2697, 0.2342, 0.3545], ["Ca", 0.5268, 0.7744, 0.3652], ["O", 0.4531, 0.9401, 0.2537], ["Ca", 0.5305, 0.7735, 0.7424], ["O", 0.2689, 0.0629, 0.4305], ["Ca", 0.7881, 0.2959, 0.3], ["O", 0.9409, 0.3975, 0.3238], ["O", 0.8019, 0.2312, 0.4771], ["O", 0.1765, 0.9345, 0.239], ["O", 0.8851, 0.5092, 0.8735], ["Ca", 0.7861, 0.2115, 0.875], ["O", 0.1003, 0.5953, 0.3537], ["O", 0.8789, 0.0517, 0.9166], ["Ca", 0.9578, 0.3476, 0.5057], ["O", 0.7896, 0.9153, 0.0985], ["O", 0.151, 0.1972, 0.9579], ["O", 0.6592, 0.1325, 0.014], ["O", 0.3245, 0.7448, 0.1336], ["Ca", 0.653, 0.5677, 0.2156], ["O", 0.832, 0.5941, 0.1401], ["O", 0.8979, 0.7793, 0.8855], ["Ca", 0.2671, 0.3922, 0.578], ["O", 0.4368, 0.9419, 0.6633], ["O", 0.9445, 0.5064, 0.6229], ["Ca", 0.0289, 0.4258, 0.7734], ["O", 0.5637, 0.0993, 0.4685], ["Hf", 0.9709, 0.8915, 0.5363], ["O", 0.1295, 0.6273, 0.8835], ["Ca", 0.8451, 0.6457, 0.7559], ["O", 0.6414, 0.8991, 0.8285], ["Ca", 0.2164, 0.7634, 0.9819], ["Ca", 0.9813, 0.9076, 0.0228], ["O", 0.3223, 0.767, 0.7852]]}, "run_times": ["r²SCAN and HSE06 on the channel in our DFT code, 2 runs (3 to 12 atoms): 22 to 28 s each on 16 vCPUs (AMD EPYC, Intel Xeon).", "melt and quench of the film with PET-MAD, 16 runs (134 atoms): 1,452 to 2,256 s each on 4 vCPUs (AMD EPYC, Intel Xeon).", "relaxation of the sheet on the film with PET-MAD and D3, 16 runs (170 atoms): 357 to 1,421 s each on 4 vCPUs (AMD EPYC, Intel Xeon).", "r²SCAN+rVV10 relaxation of the stack in our DFT code, 16 runs (170 atoms): 91 to 228 s each on 16 vCPUs (AMD EPYC, Intel Xeon).", "melt, quench and vibrations of the glass with PET-MAD, on its energy's gradient, 6 runs (109 atoms): 3,673 to 3,803 s each on 4 vCPUs (AMD EPYC).", "r²SCAN relaxation of the glass in our DFT code, 6 runs (109 atoms): 80 to 2,000 s each on 16 vCPUs (AMD EPYC, Intel Xeon).", "levels of the glass in our DFT code, once with HSE06 and twice with dielectric-dependent PBE0, 6 runs (109 atoms): 350 to 1,003 s each on 16 vCPUs (AMD EPYC, Intel Xeon)."]}